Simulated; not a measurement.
{"material": "amorphous La₇₃Y₁₈Ba₉ oxide", "nominal_atomic_percent": {"Ba": 3.67, "La": 29.74, "O": 59.27, "Y": 7.33}, "how_its_cells_were_made": "The learned potential PET-MAD-S 1.6 cooled 6 melts of about 98 atoms (starting temperature 3600 to 4200 K) at 83 to 720 K/ps, with its pressure corrected to DFT's, to 45% of their starting temperature, and then to 300 K in a few ps. VASP, in r²SCAN+rVV10 without spin, then relaxed each glass's atoms and volume at 0 K. Springs kept the hot anions from pairing. So fast a quench leaves more disorder than a real glass has, and the composition may really crystallise or unmix.", "cell": "Number 2 of 6. One cell's values scatter about the glass's.", "atoms_in_the_cell": {"Ba": 3, "La": 30, "O": 60, "Y": 8}, "structure": {"method": "A learned potential's quench, last relaxed in r²SCAN+rVV10 by our DFT code.", "cubic_cell_side_angstrom": 12.069, "positions_angstrom": {"Ba": [[9.31, 10.2, 11.41], [6.67, 8.29, 2.43], [5.86, 3.3, 11.19]], "La": [[11.01, 7.48, 8.25], [9.5, 10.4, 3.2], [2.65, 2.01, 8.67], [8.01, 6.08, 11.71], [6.05, 12.02, 3.42], [9.31, 1.75, 1.3], [2.74, 11.34, 11.23], [6.09, 2.24, 6.71], [0.06, 0.68, 4.72], [8.41, 11.12, 6.78], [3.05, 6.33, 2.61], [3.01, 3.3, 5.15], [4.87, 5.71, 8.01], [0.31, 8.65, 5.01], [5.15, 8.37, 11.25], [7.56, 8.38, 8.85], [5.17, 11.22, 8.55], [11.73, 11.38, 8.27], [6.36, 4.73, 3.33], [5.31, 8.56, 5.63], [2.41, 8.7, 7.95], [0.75, 3.9, 1.97], [11.49, 7.41, 1.82], [10.07, 5.11, 4.25], [1.78, 7.63, 11.25], [3.04, 11.61, 5.47], [8.4, 4.97, 8.09], [8.67, 1.53, 9.38], [6.19, 11.87, 12.01], [10.98, 4.74, 10.76]], "O": [[1.17, 3.43, 10.01], [5.03, 6.85, 3.62], [4.6, 10.21, 3.93], [3.53, 9.56, 9.92], [2.18, 11.56, 2.96], [6.21, 3.74, 8.5], [1.51, 9.79, 0.6], [0.88, 7.08, 7.05], [7.42, 8.26, 0.05], [11.18, 3.05, 0.46], [1.25, 6.06, 0.84], [6.47, 10.16, 10.26], [3.88, 7.29, 6.74], [10.98, 3.09, 5.11], [1.17, 1.69, 6.75], [6.44, 4.99, 0.98], [6.59, 9.77, 7.3], [8.81, 2.84, 7.09], [8.7, 4.05, 10.3], [4.14, 1.32, 4.3], [3.92, 10.1, 6.82], [10.82, 0.22, 0.2], [6.97, 6.93, 7.02], [9.72, 6.03, 6.32], [1.34, 0.3, 9.69], [3.7, 7.75, 0.93], [2.99, 6.62, 9.47], [1.62, 0.95, 0.59], [0.3, 9.3, 9.15], [7.95, 6.32, 3.82], [4.13, 0.97, 7.16], [10.35, 8.01, 3.99], [5.17, 1.2, 1.57], [10.95, 1.69, 9.23], [7.79, 1.47, 11.57], [11.74, 10.6, 3.73], [9.2, 6.82, 9.59], [7.78, 11.44, 1.77], [1.79, 8.23, 3.34], [2.94, 4.1, 7.52], [7.01, 0.53, 8.09], [10.15, 6.06, 0.62], [0.22, 6.5, 10.09], [10.11, 0.74, 3.28], [1.35, 2.23, 3.57], [11.23, 4.7, 8.3], [10.39, 0.48, 6.33], [9.54, 8.97, 7.06], [0.06, 5.56, 3.32], [4.43, 0.74, 10.38], [5.2, 3.97, 5.36], [7.69, 9.58, 4.54], [9.46, 11.26, 9.0], [10.66, 9.58, 1.35], [3.17, 3.93, 2.68], [7.32, 0.7, 5.18], [4.56, 10.38, 0.69], [8.45, 3.32, 3.35], [6.19, 6.69, 9.87], [1.04, 10.5, 6.35]], "Y": [[3.09, 1.47, 2.29], [11.22, 2.77, 7.29], [0.23, 11.23, 1.59], [8.59, 7.7, 5.49], [1.4, 5.31, 8.55], [3.15, 9.67, 2.25], [0.13, 1.61, 11.1], [9.11, 1.94, 4.92]]}}, "density": {"method": "The volume that VASP's r²SCAN+rVV10 gave after the learned potential's quench.", "known_error": "It was 4% from the measured density (root mean square) in 45 oxide glasses and dense films.", "g_per_cm3": 5.9}, "thermal_conductivity": {"method": "Calculated by the harmonic theory of Allen and Feldman, in r²SCAN+rVV10 without spin, by our plane-wave PAW DFT code. That relaxed the cell's atoms again at its volume, to 0.003 eV/Å, and found its force constants by perturbation theory, at 500 eV and Γ. They were interpolated to 4×4×4 wavevectors, with the long-ranged forces of the Born charges. A mode's diffusivity sums its couplings to the others by the heat flux, and we gave that sum's delta function a Gaussian's standard deviation of 0.8 meV, which is four spacings of the lower half of the modes. The modes have Bose–Einstein statistics, and the structure is frozen at every temperature. Anharmonicity, the long free paths of sound waves, any electrons' heat and a film's interfaces are left out.", "known_error": "It usually reads low, and it failed its check on films. For about 55 bulk oxide glasses at room temperature, it gave a median 0.8 of the measured value, and 0.65 to 1.1 for eight in ten. About a quarter of those were measured as diffusivities, which we multiplied by our own heat capacities. For 19 oxide and nitride films the median was 0.8 too, but that range was 0.5 to 1.6, and it predicted the changes between one laboratory's films no better than assuming none. In–Zn and In–Ga–Zn oxides read 0.45 to 0.75, and no oxide of Hf or Zr could be checked. Other temperatures are nearly unchecked, and the cold values can be much lower still, as Si₃N₄'s was at 100 K.", "at_300_k_w_per_m_k": 0.689, "along_x_y_and_z_at_300_k_w_per_m_k": [0.726, 0.661, 0.68], "by_temperature_w_per_m_k": {"100 K": 0.421, "150 K": 0.541, "200 K": 0.615, "250 K": 0.66, "300 K": 0.689, "400 K": 0.722, "500 K": 0.739, "600 K": 0.749}}, "dielectric_response": {"method": "Perturbation theory in r²SCAN+rVV10 by our DFT code, on a shifted 2×2×2 mesh, with the ions' part from the harmonic modes at Γ. One soft mode can dominate that part in a cell.", "known_error": "These weren't themselves checked against measurements. In 356 oxide cells both constants were a median 2% above those of a method in VASP, whose static constant erred by about 25% against measured oxides. That one was 1.6 to 1.8 times too high for five of nine films with much La or Zr, and only 0.4 to 0.6 of the four highest measured constants, those of Nb₂O₅, SrTa₂O₆, LaLuO₃ and a bismuth borate.", "electronic_dielectric_constant": 4.16, "static_dielectric_constant": 25.6, "mean_born_charges_e": {"Ba": 2.73, "La": 4.01, "O": -2.63, "Y": 3.67}}, "notes_on_the_results": {"remarks": ["1 of the 6 melts showed Bragg peaks at first, and ended amorphous only when cooled again, faster."]}, "run_times": ["r²SCAN+rVV10 relaxation, perturbation theory with a field and Allen–Feldman sums in our DFT code (101 atoms): 736 s on 16 vCPUs (AMD EPYC)."]}